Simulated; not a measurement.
{"formula": "Mn2CuGe", "space_group": "P4/mmm", "property": "magnetic moments under pressure", "method": {"name": "r²SCAN, from cells of slightly less and more volume with the shape and atoms relaxed, at 0 K", "program": "dft", "known_error": "In our tests of r²SCAN on three strongly magnetic metals, the net moment's fall with pressure was within 12% of the measured one in two of them, but three times too small in YFe₂, and in 29 crystals whose d ln m/d ln V was 1 or more, another meta-GGA found no magnetic order in half, and typically differed by a factor of two in the rest."}, "notes": ["r²SCAN can give V, Cr or Mn moments that are too large, or that the real metal lacks, and may then make it far too soft. In one test, on ten metals in which a third or more of the atoms were of those elements and had at least 1 μB, three bulk moduli were 24 to 43% below the measured ones, and the rest within 18%.", "The remaining notes are on the crystal's structure and ground state.", "r²SCAN can give a metal moments that are too large, or that the real one lacks, and can choose the wrong order.", "r²SCAN's large moments on Mn made several metals' volumes over 5% too large in our tests."], "caution": "The crystal's structure or ground state is in some doubt; see the notes after the results.", "structure": {"cell": {"a": 3.875, "c": 3.649}, "sites": [["Mn", "2e", 0, 0.5, 0.5], ["Cu", "1a", 0, 0, 0], ["Ge", "1c", 0.5, 0.5, 0]], "relaxed_in": "r²SCAN", "starting_structure": "a calculated one from the Alexandria database"}, "values": {"log_moment_slope_with_log_volume": 0.72, "hydrostatic_bulk_modulus_GPa": 100}, "ground_state": {"method": "r²SCAN", "program": "dft", "energy_above_hull_meV_per_atom": 12, "magnetic_order": "antiferromagnetic"}, "notes_on_the_results": {"notes": ["With 2% less and more volume (steps of 0.02 in ln V), and the shape and atoms relaxed, in the same magnetic order, the pressure changes by +2.09 and −1.92 GPa, which is a bulk modulus of 100 GPa. Each 1% of volume changes a by 0.38% and c by 0.24%.", "The integral of the spin density's size, which is 1.98 μB per atom, changes by −1.47% when squeezed and by +1.40% when stretched, so d ln m/d ln V is 0.72.", "The remaining notes are on the crystal's structure and ground state.", "In its magnetic order, a distortion shifts atoms by up to 0.02 Å, which is averaged out in the structure that is given."]}, "run_times": {"this_property": ["r²SCAN relaxation in a fixed cell, 5 runs (16 atoms, 8×8×8 k-mesh, spin-polarised): from 20 s (1 step) to 42 s (3 steps) on 16 vCPUs (AMD EPYC), summing to 2.3 min."]}}